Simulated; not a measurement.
{"formula": "Sc3PtAg2", "space_group": "P4/mmm", "property": "Bader charges", "method": {"name": "r²SCAN, with Bader's analysis of the density", "program": "our DFT code", "known_error": "In our tests on over 100 crystals, our DFT code's and VASP's mean charges of an element differed by 0.01 e in the median, and by about 0.3 e at most, in perchlorates, where our DFT code's match a calculation with all the electrons."}, "notes": ["Sites are numbered by element in the order of the structure's list, and are given only where an element's atoms differ by 0.05 e or more.", "A Bader charge is not an oxidation state: in a salt it's usually smaller, and in an alloy it also counts how the atoms share the space.", "Our own script averages the atoms' charges, and gives any maximum of the density on a bond between two like atoms of a non-metal or metalloid to those atoms.", "Electrons between the atoms, as in an electride, count as an atom's unless the density has a maximum there.", "The values leave out spin–orbit coupling."], "values": {"mean_charges_e": {"Sc": 1.6, "Pt": -1.94, "Ag": -1.43}, "charges_of_unlike_sites_e": {"Sc1": 1.55, "Sc2": 1.62}, "mean_basin_volumes_Å3": {"Sc": 11.4, "Pt": 27.4, "Ag": 26.7}}, "structure": {"cell": {"a": 3.355, "c": 10.201}, "sites": [["Sc", "1a", 0, 0, 0], ["Sc", "2g", 0, 0, 0.3457], ["Pt", "1d", 0.5, 0.5, 0.5], ["Ag", "2h", 0.5, 0.5, 0.1709]], "relaxed_in": "r²SCAN", "starting_structure": "a calculated one from the Alexandria database"}, "ground_state": {"method": "r²SCAN", "program": "our DFT code", "energy_above_hull_meV_per_atom": 44, "magnetic_order": "none"}, "run_times": {"this_property": ["Our DFT code, r²SCAN single point with Bader charges (6 atoms, 768 k-points): 28 s on 4 vCPUs (Intel Xeon)."]}}